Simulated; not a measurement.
{"formula": "VZn2", "space_group": "I4/mmm", "property": "magnetocrystalline anisotropy and orbital moments", "method": {"name": "r²SCAN with spin–orbit coupling, in the projected form, by second variation, summed by tetrahedra", "program": "dft", "known_error": "On 20 ferromagnetic metals in our tests, given their measured structures and orders, it had the measured easy direction for 16 and the anisotropy constant within a factor of two for 10, but another order can reverse its sign. r²SCAN has no unique form for spins that can tilt. On 60 random magnets with small cells, in the DFT code but with smearing, older PAW data and coarser k-meshes, the spin–orbit part in its multicollinear form, which we trust less, differed from the projected form's by a median of 21%, and had the other sign for 6. In the projected form, second variation came within 10% of self-consistent runs for 56 of the 58 of those that had both."}, "notes": ["In the calculated order, spins are opposed in all of the V–V pairs at 2.63 Å and in none at 3.72 Å. The real crystal's pattern can be another.", "The anisotropy is for 0 K, and includes the dipolar energy. We haven't tested the orbital moments against measurements.", "The remaining notes are on the crystal's structure and ground state.", "r²SCAN's large moments on V made several metals' volumes over 5% too large in our tests."], "caution": "The crystal's structure or ground state is in some doubt; see the notes after the results.", "structure": {"cell": {"a": 2.627, "c": 12.012}, "sites": [["V", "2a", 0, 0, 0], ["Zn", "4e", 0, 0, 0.3327]], "relaxed_in": "r²SCAN", "starting_structure": "a calculated one from the Alexandria database"}, "values": {"anisotropy_constant_MJ_per_m3": 0.013, "anisotropy_energy_meV_per_magnetic_atom": 0.0034, "easy_axis": "c", "hard_axis": "[110]", "direction_is_clear_of_the_k_point_error": true, "orbital_moments_μB": {"spins along c": {"V": -0.02}, "spins along [1 −1 0]": {"V": -0.024}}}, "ground_state": {"method": "r²SCAN", "program": "dft", "energy_above_hull_meV_per_atom": 0, "magnetic_order": "antiferromagnetic"}, "notes_on_the_results": {"notes": ["Spin–orbit coupling is added to the collinear state by second variation. In r²SCAN the spin moments within atomic spheres are V ±1.62 μB.", "The easiest direction is c. Spins along [1 −1 0] cost 0.0034 meV per magnetic atom more, and along [110], the hardest, 0.0457. The barrier between the first two is K = 0.0131 MJ/m³, to within about 0.0061 from the k-points and how they are summed. The order has less symmetry than the crystal, and this is for the domain whose spins are reversed by the shortest step along [1 −1 1] and kept by that along [111].", "In meV per magnetic atom, the energy along [1 −1 0] less that along c is made of −0.0125 from spin–orbit coupling in second variation with smearing, −0.0029 from removing the smearing and +0.0187 from the dipolar fields between the atoms (without a sample's shape). Half the change in each element's spin–orbit energy is V +0.0013, Zn −0.0135. That splits what two elements cause together equally between them, and would add up to the first part if second order were exact.", "Orbital moments are means over a site's atoms, projected on orthogonalised (Löwdin) atomic orbitals, in second variation, and positive where parallel to the atom's spin.", "The dipolar part is summed over the spin density of the run without spin–orbit coupling. It leaves out each atom's field on itself, taking an atom to be all the points that lie nearest to it. With touching spheres as the atoms, it would be +0.0210 meV per magnetic atom, in place of +0.0187.", "In its projected form, r²SCAN sees the spin density only along the direction that is being tested, so a tilt of the spins away from that direction has no exchange field.", "The finest k-mesh has 3,600 points. The directions' energies are summed on it by tetrahedra, which have no smearing but converge more slowly with the k-mesh. The density, the spin and orbital moments and the elements' shares have a Gaussian smearing of 0.1 eV. The PAW data and the cutoff, of 429 eV, are the defaults of the DFT code.", "The remaining notes are on the crystal's structure and ground state.", "Only some starts reach its moments, and DFT often gives such a metal moments that the real one lacks, so this one's may not be real.", "In its magnetic order, a distortion strains the crystal by up to 1.0%, which is averaged out in the structure that is given."]}, "run_times": {"this_property": ["r²SCAN single point (6 atoms, 450 k-points, spin-polarised): 6 s on 4 vCPUs (Intel Xeon).", "NumPy and SciPy, dipolar sum over the spin density: 1 s on 4 vCPUs (Intel Xeon).", "r²SCAN single point with force-theorem magnetic anisotropy, continued from the converged state (6 atoms, 450 k-points, 3,600-point k-mesh for the non-self-consistent bands, spin-polarised): 82 s on 4 vCPUs (Intel Xeon).", "Together these used 5.9 vCPU-minutes."]}}